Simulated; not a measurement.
{"formula": "ZnCr2Te4", "space_group": "Fd-3m", "property": "Bader charges", "method": {"name": "r²SCAN+rVV10, with Bader's analysis of the density", "program": "our DFT code", "known_error": "In our tests on over 100 crystals, our DFT code's and VASP's mean charges of an element differed by 0.01 e in the median, and by about 0.3 e at most, in perchlorates, where our DFT code's match a calculation with all the electrons."}, "notes": ["A Bader charge is not an oxidation state: in a salt it's usually smaller, and in an alloy it also counts how the atoms share the space.", "Our own script averages the atoms' charges, and gives any maximum of the density on a bond between two like atoms of a non-metal or metalloid to those atoms.", "Electrons between the atoms, as in an electride, count as an atom's unless the density has a maximum there.", "The values leave out spin–orbit coupling.", "The remaining notes are on the crystal's structure and ground state.", "r²SCAN+rVV10 can give a metal moments that are too large, or that the real one lacks, and can choose the wrong order."], "caution": "The crystal's structure or ground state is in some doubt; see the notes after the results.", "values": {"mean_charges_e": {"Zn": 0.59, "Cr": 1.04, "Te": -0.67}, "mean_basin_volumes_Å3": {"Zn": 17.2, "Cr": 12.1, "Te": 35.2}}, "structure": {"origin_choice": 2, "cell": {"a": 11.343}, "sites": [["Zn", "8a", 0.125, 0.125, 0.125], ["Cr", "16d", 0.5, 0.5, 0.5], ["Te", "32e", 0.2592, 0.2592, 0.2592]], "relaxed_in": "r²SCAN+rVV10", "starting_structure": "a calculated one, made by putting other elements into a structure from the Materials Project or the Crystallography Open Database and relaxing it with the learned potential PET-OMat"}, "ground_state": {"method": "r²SCAN+rVV10", "program": "our DFT code", "energy_above_hull_meV_per_atom": 0, "magnetic_order": "ferromagnetic"}, "notes_on_the_results": {"notes": ["The remaining notes are on the crystal's structure and ground state.", "The ground state's bands, in r²SCAN+rVV10, touch or overlap only slightly, and that functional can close a real gap.", "Spin–orbit coupling takes the ground state's density of states at the Fermi level from 0.02 to 0.11 per eV per atom."]}, "run_times": {"this_property": ["Our DFT code, r²SCAN+rVV10 single point with Bader charges (14 atoms, 6×6×6 k-mesh, spin-polarised): 36 s on 16 vCPUs (AMD EPYC)."]}}